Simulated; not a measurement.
{"formula": "C8H6N2O4", "space_group": "C222_1", "property": "band gap", "method": {"name": "HSE06, without phonons or spin–orbit coupling, but for the values that name the coupling", "program": "dft", "known_error": ""}, "notes": ["HSE06's band edges were sought on its k-mesh, at points where the ground state's bands lie at or near their edges, and where its own levels pointed to a narrower gap. So a place that symmetry doesn't fix is usually taken from those bands, and is only rough.", "Coordinates of k are in the reciprocal axes of the conventional cell."], "caution": "The crystal's structure or ground state is in some doubt; see the notes after the results.", "structure": {"cell": {"a": 4.147, "b": 17.345, "c": 10.355}, "sites": [["C", "8c", 0.1086, 0.2108, 0.1986], ["C", "8c", 0.1115, 0.349, 0.199], ["C", "8c", 0.1161, 0.4891, 0.195], ["C", "8c", 0.2192, 0.2796, 0.1472], ["H", "8c", 0.1273, 0.0654, 0.4798], ["H", "8c", 0.1065, 0.2192, 0.5695], ["H", "8c", 0.1981, 0.1567, 0.1609], ["O", "8c", 0.0305, 0.0811, 0.5663], ["O", "8c", 0.2043, 0.4488, 0.8516], ["N", "8c", 0.2213, 0.4196, 0.1535]], "relaxed_in": "r²SCAN+rVV10", "starting_structure": "a measured one from the Crystallography Open Database"}, "values": {"band_gap_eV": 3.37, "gap_type": "indirect", "valence_top_at": "zone-boundary point k = (0, 1, 0)", "conduction_bottom_at": "near k = (0.46, 1, 0)", "least_direct_gap_eV": 3.62, "least_direct_gap_at": "zone-boundary point k = (0, 1, 0)", "band_gap_with_spin_orbit_eV": 3.37}, "ground_state": {"method": "r²SCAN+rVV10", "program": "dft", "energy_above_hull_meV_per_atom": 365, "band_gap_eV": 2.66, "magnetic_order": "none"}, "notes_on_the_results": {"notes": ["Spin–orbit coupling doesn't change the gap in r²SCAN on this structure, and so is taken not to change HSE06's.", "The remaining notes are on the crystal's structure and ground state.", "Its volume ends 5% smaller than in the measured structure from which it began. The calculation leaves out thermal and zero-point expansion.", "Another structure of this formula, a measured one (COD 2005476) in space group P-1, made of separate C₄H₃O₂N molecules, lies 113 meV per atom below the crystal."]}, "run_times": {"this_property": ["HSE06 single point with band energies (40 atoms, 48 k-points, bands at 3 k-points): 42 s on 16 vCPUs (AMD EPYC).", "r²SCAN single point (40 atoms, 48 k-points): 38 s on 4 vCPUs (Intel Xeon).", "r²SCAN single point (40 atoms, 120 k-points): 11 s on 16 vCPUs (AMD EPYC).", "r²SCAN single point with band energies, 2 runs (40 atoms, 48 k-points): 9 s (bands at 22 k-points) and 18 s (bands at 47 k-points) on 16 vCPUs (AMD EPYC).", "r²SCAN+SOC single point with band energies (40 atoms, 48 k-points, with a search for the band edges over many further k-points): 64 s on 16 vCPUs (AMD EPYC).", "Together these used 41 vCPU-minutes.", "Of these, the runs added for a study of the band edges with spin–orbit coupling (methods run: r²SCAN, r²SCAN+SOC) used 30 vCPU-minutes.", "A calculation may also rest on runs that weren't added for it."]}}